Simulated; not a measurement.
{"formula": "NaCeCl4", "space_group": "P-1", "property": "orbital make-up of the electronic states", "method": {"name": "r²SCAN+U (U = 1 eV on Ce), with Löwdin's projections of the states", "program": "dft", "known_error": "We haven't tested it with a U on an f shell, and without a U another choice of orbitals often changes a share by 10 to 60% of itself, and typically moves a centre by 0.1 eV, or by 0.3 for an early metal's d and 0.7 for a metal's p."}, "notes": ["The DFT code projects the states on free atoms' orbitals, made orthogonal by Löwdin's method, and our own script averages over energy, so counts and shares are approximate.", "A shell's centre is the mean energy of the middle 80% of its filled states, over all its element's atoms, and its marks are the means around their 10% and 90% points. Its count includes its share of the bonds, so a formally empty shell has one too.", "Energies are from the valence-band top, and states are counted down to −12 eV, or −17 for Ce 5d and Cl 3p. A shell may have gaps between its marks, so its centre is a mean and needn't be a level. Weight in a distant band can pull a mark far out, and the centre too.", "The U lowers the filled states of the shell that it acts on and raises the empty ones, so these figures depend on its size.", "The shares of the highest filled and the lowest empty state are means over any states that are degenerate with them. Those within 0.3 eV can differ, since a flatter band nearby can outweigh that state.", "The rest of the states lies in shells that aren't named, such as most elements' outer s, or in no orbital, as between the atoms. Most metals' empty p shells aren't projected on, so their neighbours' counts and shares take in part of that weight.", "The d shell of Ce is wide enough to take in part of the neighbours' states, so its weight in the filled states can be too high.", "These states are calculated without spin–orbit coupling, which would split Ce 4f.", "The remaining notes are on the crystal's structure and ground state.", "In our tests on UO₂, CeO₂ and CeF₃, the gap in r²SCAN+U was about 1 to 3 eV too narrow (against the measured gaps in Chen and Kaltsoyannis, J. Phys. Chem. C 126, 11426, 2022; Lukens et al., Chemical Science, 2023; and Itoh et al., Journal of Luminescence, 2009).", "r²SCAN+U can choose the wrong magnetic order, or give one to a crystal that really has none."], "caution": "The crystal's structure or ground state is in some doubt; see the notes after the results.", "values": {"filled_shells": {"Ce 5d": {"electrons_per_atom": 1.5, "centre_eV": null, "lower_mark_eV": null, "upper_mark_eV": -2.6}, "Ce 4f": {"electrons_per_atom": 1.2, "centre_eV": -0.23, "lower_mark_eV": -2.4, "upper_mark_eV": 0.0}, "Cl 3p": {"electrons_per_atom": 5.5, "centre_eV": -2.91, "lower_mark_eV": -4.0, "upper_mark_eV": -2.0}}, "shares_within_0.3_eV_of_the_valence_band_top_percent": {"Ce 4f": 98, "Cl 3p": 1}, "shares_within_0.3_eV_of_the_conduction_band_bottom_percent": {"Ce 4f": 96, "Cl 3p": 2, "Ce 5d": 1, "the rest": 1}, "shares_of_the_highest_filled_state_percent": {"Ce 4f": 97, "Cl 3p": 2}, "shares_of_the_lowest_empty_state_percent": {"Ce 4f": 98, "Ce 5d": 1, "the rest": 1}, "other_spins_edge_below_the_valence_band_top_eV": 1.82, "other_spins_edge_above_the_conduction_band_bottom_eV": 0.86, "top_and_bottom_have_opposite_spins": false}, "structure": {"cell": {"a": 6.797, "b": 6.918, "c": 7.056, "alpha": 89.84, "beta": 88.45, "gamma": 80.22}, "sites": [["Na", "2i", 0.2248, 0.1867, 0.04], ["Ce", "2i", 0.2146, 0.702, 0.4446], ["Cl", "2i", 0.056, 0.4937, 0.7519], ["Cl", "2i", 0.0755, 0.9928, 0.7259], ["Cl", "2i", 0.4084, 0.7976, 0.1297], ["Cl", "2i", 0.4213, 0.3087, 0.375]], "relaxed_in": "r²SCAN+U (U = 1 eV on Ce)", "starting_structure": "a guess, made by putting other elements into another crystal's structure, and relaxing or resizing it with learned potentials"}, "ground_state": {"method": "r²SCAN+U", "program": "dft", "energy_above_hull_meV_per_atom": 26, "magnetic_order": "ferromagnetic", "kind_of_order_is_decided_in_this_method": false}, "notes_on_the_results": {"notes": ["Part of Ce 5d lies far down, among the s bands, which pull its lower mark down to −15.0 eV, and can pull its centre too, which comes out at −4.90 eV, so neither is given as a value.", "The remaining notes are on the crystal's structure and ground state.", "Learned potentials relaxed some other structures of this formula and put them higher, and DFT didn't calculate them, so one may still be lower.", "The magnetic order is undecided, since the lowest states are too close to rank with confidence.", "The gap depends on the order: in r²SCAN+U and on the same k-points, another state, with opposed spins and no net moment, has a gap that is 0.11 eV wider.", "The electrons with a U may settle in several states, and this is the lowest that a search found in this cell."]}, "run_times": {"this_property": ["r²SCAN+U single point with density of states (12 atoms, 4×4×4 k-mesh, 576-point k-mesh for the density of states, spin-polarised): 2.5 min on 16 vCPUs (Intel Xeon)."]}}